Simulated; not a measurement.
{"formula": "CuGaO2", "space_group": "R-3m", "property": "point defect", "of": {"defect": "Mg on Cu's site"}, "method": {"name": "HSE06 supercell at one k-point, with the atoms held where r²SCAN left them after a search in PBEsol, and corrected for its size", "program": "VASP 6.6.1, with our DFT code for the band gap and the permittivities, and pydefect 0.10.1 for the correction", "known_error": "Twenty donors' levels were 0.13 eV from measured ones on average, but the eight deeper than 0.1 eV were 0.3 off and the worst 1.2."}, "notes": ["Charges from +1 to −1 were calculated, in a supercell of 80 atoms whose images lie 10.3 Å apart. There, at one mean-value k-point, away from Γ, VASP relaxed six defect structures with PBEsol, and then, with r²SCAN, the best at each charge that the defect held. A relaxation stops, often at its first step in the second functional, once it is predicted to gain under 4 meV more in the first or 8 meV in the second, and that gain is counted. One that runs out of steps may have up to 50 meV left. The size correction (after Kumagai and Oba) uses a static permittivity of 6.9 to 11.3 by axis.", "Only the nearest neighbours are listed, so longer bonds may be left out.", "The remaining notes are on the crystal's structure and ground state.", "r²SCAN puts Cu's and Ag's filled d levels too high, so such a compound's gap is typically 0.8 to 1.5 eV too narrow, and can close."], "caution": "Some of these results are doubtful; see the notes after them.", "values": {"host_band_gap_eV": 2.45, "stable_charges": [1, 0], "further_charges_may_be_stable": true, "transition_levels": [{"charges": "+1/0", "above_valence_band_eV": null, "below_conduction_band_eV": null}]}, "structure": {"cell": {"a": 2.966, "c": 17.149}, "sites": [["Cu", "3a", 0, 0, 0], ["Ga", "3b", 0, 0, 0.5], ["O", "6c", 0, 0, 0.1079]], "relaxed_in": "r²SCAN", "starting_structure": "a calculated one from the Materials Project"}, "ground_state": {"method": "r²SCAN", "program": "our DFT code", "energy_above_hull_meV_per_atom": 0, "magnetic_order": "none"}, "notes_on_the_results": {"notes": ["VASP then ran HSE06 on two of the defect's structures and on the perfect cell, with the atoms held. Those are the states that were stable in r²SCAN or might become so, and the hybrid hasn't tested any other charge. The valence-band top is the perfect cell's highest level, moved by r²SCAN's step from its k-point to the true top, and the gap of 2.5 eV is HSE06's by our DFT code.", "A carrier is widely spread in the hybrid. In so small a cell its exchange with itself and the size correction then make its level too deep, so that isn't settled.", "As the Fermi level rises through the gap, the defect's charge goes from +1 to 0. (+1/0) isn't settled, and came out 2.27 eV above the valence-band top and 0.18 eV below the conduction-band bottom. No negative state was found to be stable in the gap.", "Counting from the valence-band top, the study from r²SCAN's energies, in the same gap, has (+1/0) shallow, about 0.072 eV from the conduction-band bottom by a hydrogen-like model.", "At a charge of +1, it has 2 O at 1.89 Å, where Cu had 2 O at 1.85 Å. At a charge of 0, with one unpaired electron and 46% of the atoms' spin on six Cu and one Mg, it has 2 O at 1.90 Å, where Cu had 2 O at 1.85 Å.", "At a charge of 0 a carrier has a wide orbital, which in so small a cell gains up to 0.15 eV too much by exchange with itself, so it may be bound that much less.", "At a charge of −1 the extra electrons spread widely from each of the search's usual starting structures that settled in PBEsol, whose conduction band lies too low. So two distorted starting structures were relaxed again at a k-point where that band lies 0.82 eV higher. None gave a settled structure with those electrons localised in the gap. A DX centre isn't ruled out.", "HSE06 often makes so wide a gap too narrow, by a few tenths of an eV or, in the widest, by over 2 eV, so levels may lie further from one edge or both than is given, and one just inside the true gap may be missed."]}, "run_times": {"this_property": ["Our DFT code, r²SCAN single point (4 atoms, 256 k-points): 2 s on 4 vCPUs (AMD EPYC).", "Our DFT code, HSE06 single point with band energies (4 atoms, 432 k-points, bands at 2 k-points): 19 s on 16 vCPUs (AMD EPYC).", "Our DFT code, r²SCAN single point with band energies (4 atoms, 400 k-points, bands at 4 k-points): 3 s on 4 vCPUs (AMD EPYC).", "Our DFT code, r²SCAN DFPT Γ-point phonons, permittivity and Born charges with their ground state (4 atoms, 432 k-points, further k-points of its own for the field's response): 21 s on 4 vCPUs (AMD EPYC).", "pydefect, finite-size charge corrections, 6 runs: 2 to 3 s each on 4 vCPUs, summing to 15 s.", "Its runs, timed or not, include those on the perfect crystal, and the semilocal search for the defect's structures."]}}